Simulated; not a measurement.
{"formula": "Sr6IrPt", "space_group": "Amm2", "property": "optical response and colour of a metal", "method": {"name": "r²SCAN+rVV10", "program": "dft", "known_error": "In our tests on 21 metals, its reflectance near 633 nm missed the measured one by 4 percentage points in the median, but by 19 to 28 in copper, TiN and AuAl₂, and in an earlier test by 38 in VN."}, "notes": ["The spectrum is that of independent particles, without local fields or spin–orbit coupling. The free electrons' damping isn't calculated, but taken as 0.1 eV. The transitions between bands are smeared by 0.1 eV, and their lifetimes, which would smooth peaks and dips, are left out.", "A reflectance is a flat surface's at normal incidence, and the colour is that of its mirror reflection in daylight. They and ε are means over polarisations. The film is free-standing and has that mean ε, and the sunlight is AM1.5G. The sphere is far smaller than the wavelength, and a value for a range is a mean over photon energy.", "Local fields would change ε most for light polarised perpendicular to its layers.", "The lowest plasmon is taken as the first energy at which ε₁ rises through zero with an ε₂ under 2, or under 5 if that zero is sharp. The strongest peak of energy loss can lie far higher."], "values": {"unscreened_plasma_energy_of_free_electrons_eV": 2.46, "least_unscreened_plasma_energy_over_polarisations_eV": 1.92, "polarisation_of_plasmon_and_onset": "along c", "lowest_plasmon_eV": 6.43, "interband_onset_eV": null, "reflectance_percent": {"450 nm": 41, "550 nm": 50, "633 nm": 53, "650 nm": 53}, "permittivity_at_633_nm": {"ε1": -3.7, "ε2": 11}, "interband_ε2": {"0.5 eV": 43, "0.75 eV": 31, "1 eV": 25, "1.25 eV": 20, "1.5 eV": 14, "2 eV": 11, "3 eV": 5.7, "5 eV": 3.2}, "plasmonic_quality_−ε1/ε2_at_633_nm": 0.33, "colour_CIELAB": {"L*": 76, "a*": -1, "b*": 9, "C*": 9}, "sunlight_absorbed_by_an_opaque_piece_percent": 47, "daylight_through_a_10_nm_film_percent": 43, "width_of_hyperbolic_range_eV": 0.0, "absorption_of_a_small_sphere_in_water_um2_per_um3": {"400 to 700 nm": 34, "700 to 1350 nm": 8.4}, "mean_interband_ε2_from_800_to_2500_nm": 26}, "structure": {"cell": {"a": 9.85, "b": 4.283, "c": 13.872}, "sites": [["Sr", "2a", 0, 0, 0], ["Sr", "2b", 0.5, 0, 0.1717], ["Sr", "4c", 0.1753, 0, 0.7416], ["Sr", "4c", 0.3154, 0, 0.4346], ["Ir", "2a", 0, 0, 0.3484], ["Pt", "2b", 0.5, 0, 0.828]], "relaxed_in": "r²SCAN+rVV10", "starting_structure": "a calculated one from the Open Quantum Materials Database"}, "ground_state": {"method": "r²SCAN+rVV10", "program": "dft", "energy_above_hull_meV_per_atom": 29, "magnetic_order": "none"}, "notes_on_the_results": {"notes": ["The free electrons' plasma energy is 2.46 eV (1.9 along a, 2.6 along b and 2.8 along c). The plasmon is given for light polarised along c, where the crystal conducts best. That polarisation's ε₁ first rises through zero at 3.71 eV, but with an ε₂ of 4.4 that is too damped to count as a plasmon. With such a loss a zero counts only if its width is under a fifth of its energy, and this one's width is more than that energy. The lowest zero that is sharp, or has little loss, is the plasmon at 6.43 eV. By axis, the lowest plasmons are: 7.48 eV (a zero at 0.30 eV is too damped) along a, 6.18 eV (a zero at 1.78 eV is too damped) along b and 6.43 eV (a zero at 3.71 eV is too damped) along c.", "For light polarised along c, the ε₂ of the transitions between bands is already over 1 at 0.3 eV, the lowest energy that is looked at, so no onset is given. A clear window, in which it stays under 1 just above the plasmon, is looked for only where the plasmon lies under 5 eV.", "At 633 nm, by axis, ε is −3.9 + 15i along a, −1.6 + 11i along b and −5.6 + 8.1i along c. Depending on the polarisation, it reflects 54% along a, 47% along b and 58% along c, a contrast of 10 points by the unrounded values.", "The absorption of a small sphere of it in water has no strong, clear peak between 0.5 and 5 eV, but rises to 113 μm² per μm³ by 5 eV. The sphere's plasmon needs ε₁ near −3.5 and a small ε₂.", "From 6.18 eV to 7.12 eV, ε₁ is negative for one polarisation and positive for another, and that is the widest of several such stretches. But to count as hyperbolic it has to be larger in size than ε₂ in both, and no such range is 0.05 eV wide. Within that stretch it comes nearest at 6.95 eV, where ε is −0.07 + 1.5i along a, −0.20 + 2.1i along b and 0.19 + 1.9i along c."]}, "run_times": {"this_property": ["r²SCAN+rVV10 single point with independent-particle optics (8 atoms, 240 k-points, 120-point k-mesh for the optics, 166 bands, k·p interpolation between the k-points): 2.6 min on 4 vCPUs (AMD EPYC)."]}}